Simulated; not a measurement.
{"formula": "TmPO4", "space_group": "I4_1/amd", "property": "relaxed structure and ground state", "method": {"name": "optB86b-vdW", "program": "VASP 6.6.1", "in_general": "The crystal is relaxed with density functional theory in VASP, a plane-wave PAW code, using optB86b-vdW, a nonlocal van der Waals functional, with spin. DFT starts from a learned potential's guess (PET-MAD or PET-OMat) where that lies near the starting structure, and from the starting structure too where the guess goes far. A few collinear magnetic orders are tried wherever a moment survives, and the relaxation keeps the starting symmetry unless such an order lowers it. All this is at 0 K, for perfectly ordered crystals, without zero-point energy, spin–orbit coupling or a Hubbard U. VASP gives the energies, forces and stresses, and our own optimiser moves the atoms and the cell, with the stress corrected for the finite cutoff.", "caveats": ["Holding 4f in the core can leave false steps in formation energy against La and Lu, which keep it in the valence. We haven't measured them in optB86b-vdW. A frozen 4f shell overstates the lanthanides' contraction. In our r²SCAN tests against measured cells, insulators' volumes were typically 2% too large with Pr or Nd and 1 to 2% too small with Dy to Tm, against 0.5% too large with Y, La or Lu.", "Our PAW files hold the 4f electrons of Tm in the core, as those of a trivalent ion, so its 4f moments and levels are left out unless a method treats that shell by name."]}, "notes": ["Tm is calculated as trivalent, with its 4f electrons held in the core, so their moment and levels are left out.", "Holding 4f in the core can leave false steps in formation energy against La and Lu, which keep it in the valence. We haven't measured them in optB86b-vdW. A frozen 4f shell overstates the lanthanides' contraction. In our r²SCAN tests against measured cells, insulators' volumes were typically 2% too large with Pr or Nd and 1 to 2% too small with Dy to Tm, against 0.5% too large with Y, La or Lu."], "values": {"volume_Å3_per_atom": 11.59, "density_g_per_cm3": 6.3, "formation_energy_eV_per_atom": -3.212, "band_gap_eV": 6.09, "least_direct_gap_eV": 6.09, "magnetic_order_without_4f_moments": "none"}, "structure": {"origin_choice": 2, "cell": {"a": 6.821, "c": 5.978}, "sites": [["Tm", "4a", 0, 0.75, 0.125], ["P", "4b", 0, 0.25, 0.375], ["O", "16h", 0, 0.0729, 0.2122]], "relaxed_in": "optB86b-vdW", "starting_structure": "a measured one from the Crystallography Open Database", "before_relaxation": {"space_group": "I4_1/amd", "origin_choice": 2, "cell": {"a": 6.829, "c": 5.98}, "sites": [["Tm", "4a", 0, 0.75, 0.125], ["P", "4b", 0, 0.25, 0.375], ["O", "16h", 0, 0.072, 0.213]]}}, "measured": ["Measured at an unlisted temperature: a = 6.829 Å and c = 5.980 Å (Ni et al., American Mineralogist 80, 21, 1995; COD 9001659). The relaxed volume is 0.3% smaller. In the measured cell, the relaxed fractional coordinates put every atom within 0.01 Å of its measured place."], "notes_on_the_results": {"notes": ["Relaxed TmPO₄: space group I4_1/amd, 12 atoms in the primitive cell, 11.59 Å³ per atom, 6.30 g/cm³", "Neighbours: Tm has 8 O (4 at 2.26 and 4 at 2.35 Å) [distorted TmO₈ triangular dodecahedron]. P has 4 O at 1.55 Å. O has 1 P at 1.55 Å and 2 Tm at 2.26 and 2.35 Å. The shortest Tm–Tm distance is 3.72 Å.", "Formation energy: −3.212 eV per atom, from hcp Tm (space group P6_3/mmc), black P (space group Cmce; measured enthalpies start from red P or else from white P, which lies higher) and O₂ molecules.", "Magnetism: no moments survive from a start with parallel spins. Tm's 4f moment is left out, since its 4f electrons are held in the core.", "Band gap (optB86b-vdW): 6.09 eV, direct, at Γ."]}, "run_times": {"this_calculation": ["VASP, optB86b-vdW single point, 2 runs (12 atoms): 39 s (32 k-points, spin-polarised, light settings) and 45 s (144 k-points) on 16 vCPUs.", "The learned potential PET-OMat, finite-difference Hessian to precondition DFT's relaxation (12 atoms): 10 s on 4 vCPUs (Intel Xeon).", "VASP, optB86b-vdW relaxation (12 atoms, 32 k-points, 3 steps): 64 s on 16 vCPUs (AMD EPYC).", "VASP, optB86b-vdW single point with band energies (12 atoms, 4×4×4 k-mesh, bands at 53 k-points): 63 s on 16 vCPUs (AMD EPYC).", "Together these used 57 vCPU-minutes."]}}